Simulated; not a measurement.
{"formula": "KSbClF3", "space_group": "Pbca", "property": "orbital make-up of the electronic states", "method": {"name": "r²SCAN, with Löwdin's projections of the states", "program": "our DFT code", "known_error": "In our tests on 61 crystals, our DFT code and VASP agreed within 0.05 eV on a centre and 1 point on a share nine times in ten, but another choice of orbitals often changes a share by 10 to 60% of itself, and typically moves a centre by 0.1 eV, or by 0.3 for an early metal's d and 0.7 for a metal's p."}, "notes": ["Our DFT code projects the states on free atoms' orbitals, made orthogonal by Löwdin's method, and our own script averages over energy, so counts and shares are approximate.", "A shell's centre is the mean energy of the middle 80% of its filled states, over all its element's atoms, and its marks are the means around their 10% and 90% points. Its count includes its share of the bonds, so a formally empty shell has one too.", "What a shell has below the lowest energy that is counted, as in the 2s bands of N, O and F, is left out, so its count can be short.", "Energies are from the valence-band top, and states are counted down to −12 eV, or −17 for K 3p and Sb 5s. A shell may have gaps between its marks, so its centre is a mean and needn't be a level. Weight in a distant band can pull a mark far out, and the centre too.", "The shares of the highest filled and the lowest empty state are means over any states that are degenerate with them. Those within 0.3 eV can differ, since a flatter band nearby can outweigh that state.", "The rest of the states lies in shells that aren't named, such as most elements' outer s, or in no orbital, as between the atoms. Most metals' empty p shells aren't projected on, so their neighbours' counts and shares take in part of that weight.", "These states are calculated without spin–orbit coupling, which would split Sb 5p.", "The remaining notes are on the crystal's structure and ground state.", "The gap of a halide in r²SCAN is typically 25 to 35% too narrow, by our tests.", "With spin–orbit coupling a gap in r²SCAN is usually too narrow, so it needn't be nearer the real one than the gap without."], "caution": "The crystal's structure or ground state is in some doubt; see the notes after the results.", "structure": {"cell": {"a": 7.997, "b": 8.076, "c": 14.715}, "sites": [["K", "8c", 0.1814, 0.1964, 0.059], ["Sb", "8c", 0.1287, 0.0036, 0.3246], ["Cl", "8c", 0.0165, 0.1304, 0.8554], ["F", "8c", 0.1096, 0.7332, 0.8535], ["F", "8c", 0.1131, 0.4972, 0.1505], ["F", "8c", 0.1629, 0.0342, 0.4553]], "relaxed_in": "r²SCAN", "starting_structure": "a calculated one from the Materials Project"}, "values": {"filled_shells": {"K 3p": {"electrons_per_atom": 6.0, "centre_eV": -11.17, "lower_mark_eV": -11.2, "upper_mark_eV": -11.1}, "Sb 5s": {"electrons_per_atom": 1.7, "centre_eV": -5.56, "lower_mark_eV": -8.3, "upper_mark_eV": -0.1}, "Sb 5p": {"electrons_per_atom": 1.3, "centre_eV": -3.56, "lower_mark_eV": -4.9, "upper_mark_eV": -0.6}, "Cl 3p": {"electrons_per_atom": 5.6, "centre_eV": -0.93, "lower_mark_eV": -2.4, "upper_mark_eV": -0.1}, "F 2p": {"electrons_per_atom": 5.6, "centre_eV": -3.58, "lower_mark_eV": -5.5, "upper_mark_eV": -2.3}}, "shares_within_0.3_eV_of_the_valence_band_top_percent": {"Cl 3p": 68, "Sb 5s": 15, "F 2p": 9, "Sb 5p": 6, "the rest": 2}, "shares_within_0.3_eV_of_the_conduction_band_bottom_percent": {"Sb 5p": 68, "F 2p": 10, "Cl 3p": 6, "Sb 5s": 1, "the rest": 15}, "shares_of_the_highest_filled_state_percent": {"Cl 3p": 69, "Sb 5s": 16, "F 2p": 9, "Sb 5p": 6, "the rest": 1}, "shares_of_the_lowest_empty_state_percent": {"Sb 5p": 66, "F 2p": 10, "Cl 3p": 4, "Sb 5s": 1, "the rest": 19}}, "ground_state": {"method": "r²SCAN", "program": "our DFT code", "energy_above_hull_meV_per_atom": 0, "magnetic_order": "none"}, "notes_on_the_results": {"notes": ["The highest energy at which K 3p holds most of the states is −11.12 eV, and the next band begins 2.75 eV above that.", "The remaining notes are on the crystal's structure and ground state.", "The ground state's band edges weren't searched for again with spin–orbit coupling, so its gap with that may be too wide."]}, "run_times": {"this_property": ["Our DFT code, r²SCAN single point with density of states (48 atoms, 36 k-points, 196-point k-mesh for the density of states): 2.1 min on 16 vCPUs (AMD EPYC)."]}}